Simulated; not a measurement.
{"defect": "As in place of Ga (an antisite)", "place": "8.1 Å into the GaAs from interface 2, the lower As-terminated (001) face of GaAs under Al₂O₃", "stack": "Al₂O₃ on As-terminated GaAs(001)", "series": ["As on the Ga site of GaAs in a stack of Al₂O₃ on As-terminated GaAs(001), by its depth at interface 2, the lower As-terminated (001) face of GaAs under Al₂O₃"], "model": "The clean cell has 242 atoms and is 11.3 × 11.3 Å in the plane. It repeats 19 Å of GaAs and 12 Å of amorphous Al₂O₃, with no vacuum. The cell is a periodic stack of 19 Å of GaAs(001), at its own r²SCAN lattice in the plane, and 12 Å of amorphous Al₂O₃, of about 3.1 g/cm³. The channel's two faces have 12 As–Al and 4 As–H bonds, and 4 As–As between their own atoms. The film has just enough oxygen to close every shell. The learned potentials NEP89 and PET-MAD melted the film and cooled it over about 110 ps, with restraints that kept the faces' chosen bonds, the layers and a small dipole, and kept it from crystallising. It was chosen from several such quenches for a clean gap and a weak field in the channel, in r²SCAN. r²SCAN made and undid 24 defects in it, to let it settle, and relaxed its atoms and its period. A real interface has many local structures, and this is only one model. Its faces' As was allowed to bond to the film's metal but not to O, which sets a large dipole. Eight As atoms there are threefold. In HSE06 the film's bands, and probably its defects' levels with them, lie 1.0 eV lower against the channel than on a cation-terminated (001) face, and the barrier for electrons is 0.4 eV in place of 1.4. Measured barriers are nearer the latter.", "method": "Plane-wave PAW DFT in our DFT code, with waves that fade out about a cutoff of 510 eV and end at 561, the one k-point (¼, ¼, ¼) and 0.01 eV of Gaussian smearing. The meta-GGA r²SCAN and the screened hybrid HSE06 each relaxed all the atoms, at a fixed lattice. The learned potential PET-MAD, which knows no charge, relaxed 46 starts near this site and proposed 16 forms. Rough neutral single points, and then the relaxed states' orbitals, suggested which charges could be stable with the Fermi level between about -0.2 and 1.5 eV on HSE06's scale below. No charge past ±4 was tried, nor past ±2 in a cell that differs from the clean one only by an O atom or an added H. r²SCAN relaxed the likeliest forms, and some that were built by rule, with the charge +2, +1 or 0. In each charge that it held, it also relaxed any new form among the lowest two that another learned potential found from those forms and 32 or more distortions. That search had two rounds, whose starts and forms are counted together, repeats included. The second had more and other distortions, and handed up to twice as many forms to r²SCAN. HSE06 relaxed the lowest of them and further starts, with the charge +2, +1 or 0. Each charge's lowest state was then solved again, in every functional, with a free spin and a search for lower electronic states. A charge counts only if it stays at the defect. Its periodic images are removed by this study's own solution of Komsa and Pasquarello's model, with a Gaussian charge and a fitted dipole between layers of calculated permittivity, lined up at the far atoms. As a check, HSE06 relaxed each state again in a cell of twice the area, without that search. A layer's band edges are calculated apart, in the same functional on a k-mesh, and lined up by the potential at its inner atoms. They are the bulk material's, and lack a thin layer's confinement, though a monolayer's are those of the lone sheet. A crystal's have r²SCAN's shift from spin–orbit coupling, which nothing else has, and a glass's lie in the tails of its bands. No energy has vibrations or temperature.", "known_errors": "Against 10 measured levels of dangling bonds at Si and SiC under SiO₂, HSE06 was 0.58 eV off on average (28% of the gap). That failed our check, as it did no better between like cases than predicting no change. On Si its +1/0 levels were on average 0.31 eV too low (28%), and its 0/−1 levels 0.13 eV too high (12%). On SiC those of a C adatom over a second-layer C, which may not be the measured centre, were 2.01 eV too high (62%). Against 46 measured levels of main-group defects in bulk crystals, placed in the middle of such stacks' channels, HSE06 gave a value for 43, and was 0.13 eV off on average (7% of the gap). That missed our marks, but beat predicting no change between like cases. Against 24 measured levels of transition metals placed likewise, HSE06 was 0.18 eV off on average (13% of the gap). That passed our check. Against 9 measured levels in insulators, which are less surely assigned, HSE06 gave a value for 7, and was 0.54 eV off on average (8% of the insulator's calculated gap), mostly too low. That missed our marks, but beat predicting no change between like cases. Against 36 measured valence offsets at insulators, HSE06 was 0.73 eV off on average (36% of their size), mostly too low. That missed our marks, but beat predicting no change between like cases. HSE06's isotropic hyperfine couplings were a median of 22% from 9 measured ones. That missed our marks, but beat predicting no change between like cases. This stack's HSE06 barrier for holes from GaAs into amorphous Al₂O₃, as a mean over its interfaces, is 1.01 eV (36%) over the median of 3 laboratories' measurements, which span 0.7 eV. This stack's HSE06 barrier for electrons from the valence edge of GaAs into amorphous Al₂O₃, as a mean over its interfaces, is 1.87 eV (54%) under the median of 2 laboratories' measurements. A 4×4 k-mesh moved r²SCAN's formation energies of seven defects by up to 0.03 eV (about 1%) in a stack on Si that is 12 Å wide, and a Si vacancy's by 0.18 eV (about 5%) in one of 11 Å. The search for forms had one round unless the method says two, and it can miss a lower one, above all in a glass. After one round, a harder search put some charge over 0.1 eV lower in r²SCAN in 18 of 70 random defects, by 0.55 eV on average (19% of those formation energies) and up to 1.3. After two, a third round did so in 8 of 50 others, by 0.47 eV on average (23% of those formation energies) and up to 1.0. A state with fewer than two unpaired electrons had our DFT code's light search for lower electronic states, and its standard one lowered none of 180 such states. In 139 defects, VASP's r²SCAN levels on the same structures differed by 0.02 eV on average (0.8% of the first layer's HSE06 gap).", "conventions": "Edges, levels and orbitals count from each functional's own valence edge of GaAs, where that layer comes nearest to the defect. A formation energy has the Fermi level there, and exchanges atoms with grey As and α-Ga. A solid element has its r²SCAN structure, with rVV10 for As, a dense k-mesh, and no spin unless it's Cr, Mn, Fe, Co or Ni. A hybrid's energy for a metal is a doubtful zero, as the program often warned there of an unstable state, and its search lowered Co and Ni by 0.1 to 0.3 eV an atom. Atoms keep their numbers in the clean stack. The near atoms' places count from the defect's centre, with z across the layers. Each is at its periodic image nearest that, so a bond may cross the cell's edge. An IAO charge is an atom's charge in our DFT code's intrinsic atomic orbitals. A distortion includes any shift of whole layers against each other, which so small a cell can exaggerate.", "the_site_in_the_clean_stack_in_HSE06": {"atoms": [{"atom": "Ga47", "bonds_angstrom": ["As 2.453", "As 2.455", "As 2.456", "As 2.461"], "bond_angles_degrees": [108.5, 108.9, 109.4, 109.6, 110.0, 110.4], "iao_charge": 0.08}]}, "band_edges_eV": {"HSE06": {"GaAs": {"valence": 0.0, "conduction": 1.25}, "amorphous Al₂O₃": {"valence": -3.7, "conduction": 1.74}}, "HISS": {"GaAs": {"valence": 0.0, "conduction": 1.62}, "amorphous Al₂O₃": {"valence": -4.28, "conduction": 2.22}}, "TASK": {"GaAs": {"valence": 0.0, "conduction": 1.56}, "amorphous Al₂O₃": {"valence": -3.42, "conduction": 2.7}}, "r²SCAN": {"GaAs": {"valence": 0.0, "conduction": 0.85}, "amorphous Al₂O₃": {"valence": -3.1, "conduction": 1.28}}, "G₀W₀ from HSE06, in the bulk crystal, on HSE06's scale, with no like correction to the defect's levels": {"known_error": "G₀W₀'s edges aren't shown to be better than the hybrids'. It has no vertex terms or vibrations, its gap of Si is 1.41 eV, or 26% over the 1.12 measured at room temperature, and a start from r²SCAN made seven crystals' gaps 6 to 15% narrower.", "GaAs": {"valence": -0.58, "conduction": 0.91}}}, "lowest held charges as the Fermi level rises through the gap of GaAs": {"HSE06": ["+2", "+1", "0"], "HISS": ["+2", "+1", "0"], "TASK": ["+2", "+1", "0"], "r²SCAN": ["+2", "+1", "0"]}, "charge_transition_levels": [{"charges": "+2/+1", "eV": {"HSE06": 0.34, "HISS": 0.52, "TASK": 0.28, "r²SCAN": 0.07}, "against GaAs": {"in the gap": ["HSE06", "HISS", "TASK", "r²SCAN"]}, "in_HSE06": {"both_charges_can_be_the_lowest": true, "mass_weighted_distortion_angstrom_root_u": 2.2, "from the edges of GaAs, eV": {"over_valence": 0.34, "under_conduction": 0.91}, "from the edges of amorphous Al₂O₃, eV": {"over_valence": 4.03, "under_conduction": 1.4}, "at the fixed atoms of charge +2": {"vertical_level_eV": 0.51, "relaxation_energy_eV": 0.18}, "at the fixed atoms of charge +1": {"vertical_level_eV": 0.16, "relaxation_energy_eV": 0.18}, "eV in a cell of twice the area": 0.36}}, {"charges": "+1/0", "eV": {"HSE06": 0.68, "HISS": 0.9, "TASK": 0.68, "r²SCAN": 0.44}, "against GaAs": {"in the gap": ["HSE06", "HISS", "TASK", "r²SCAN"]}, "in_HSE06": {"both_charges_can_be_the_lowest": true, "mass_weighted_distortion_angstrom_root_u": 2.0, "from the edges of GaAs, eV": {"over_valence": 0.68, "under_conduction": 0.57}, "from the edges of amorphous Al₂O₃, eV": {"over_valence": 4.38, "under_conduction": 1.06}, "at the fixed atoms of charge +1": {"vertical_level_eV": 0.81, "relaxation_energy_eV": 0.13}, "at the fixed atoms of charge 0": {"vertical_level_eV": 0.55, "relaxation_energy_eV": 0.13}, "eV in a cell of twice the area": 0.73}}], "U = E(q+1) + E(q−1) − 2E(q), in eV, by q": {"+1": {"HSE06": 0.34, "HISS": 0.38, "TASK": 0.4, "r²SCAN": 0.37}}, "charge_states": [{"charge": "+2", "formation_energy_eV": {"HSE06": 1.49, "HISS": 1.34, "r²SCAN": 1.9}, "in_HSE06": {"net_spin_moment_mu_B": 0, "atoms": [{"atom": "As243", "bonds_angstrom": {"As36": 2.47, "As52": 2.472, "As55": 2.474, "As39": 2.477}, "bond_angles_degrees": [108.4, 108.9, 109.5, 109.8, 109.9, 110.3], "iao_charge": 0.3}], "new_bonds_angstrom": {"As36–As243": 2.47, "As39–As243": 2.48, "As52–As243": 2.47, "As55–As243": 2.47}, "largest_move_of_a_host_atom_angstrom": {"within 5 Å": 0.09, "beyond": 0.07}, "localised_orbitals": [{"eV": 0.47, "spin": "both", "filling": 0.0, "share_on_the_near_atoms": 0.71, "largest_shares": {"As39": 0.14, "As36": 0.12, "As243": 0.12, "As55": 0.1}}], "included_correction_for_periodic_images_eV": 0.17, "near_atoms_angstrom": {"As243": [-0.03, -0.01, 0.05], "As39": [1.36, -1.49, -1.37], "As36": [-1.47, 1.4, -1.38], "As55": [1.41, 1.42, 1.46], "As52": [-1.46, -1.43, 1.48], "Ga32": [2.9, -0.07, -2.71], "Ga28": [-2.82, -0.16, -2.82], "Ga29": [-0.02, 2.89, -2.77], "Ga48": [2.8, -2.87, 0.13], "Ga46": [2.83, 2.85, -0.03], "Ga42": [-2.88, 2.83, 0.13], "Ga64": [2.84, -0.07, 2.91], "Ga44": [-2.88, -2.87, 0.0], "Ga63": [0.03, -2.84, 2.92], "Ga61": [-0.06, 2.88, 2.91], "Ga31": [-0.09, -2.86, -2.95], "Ga60": [-2.88, 0.04, 2.95]}}, "change of HSE06's formation energy in a cell of twice the area, eV": 0.01}, {"charge": "+1", "formation_energy_eV": {"HSE06": 1.82, "HISS": 1.86, "r²SCAN": 1.97}, "in_HSE06": {"net_spin_moment_mu_B": 1, "atoms": [{"atom": "As243", "bonds_angstrom": {"As52": 2.51, "As55": 2.52, "As36": 2.534, "As39": 2.584}, "bond_angles_degrees": [107.9, 108.1, 108.2, 109.5, 111.1, 111.9], "iao_charge": 0.22}], "new_bonds_angstrom": {"As36–As243": 2.53, "As39–As243": 2.58, "As52–As243": 2.51, "As55–As243": 2.52}, "largest_move_of_a_host_atom_angstrom": {"within 5 Å": 0.12, "beyond": 0.04}, "hirshfeld_spins": {"As39": 0.2, "As36": 0.15, "As55": 0.11, "As52": 0.09}, "hyperfine_couplings_MHz": [{"atom": "As243", "isotope": "As-75", "isotropic": 2679.6, "principal_values": [2662.4, 2683.1, 2693.2]}, {"atom": "As39", "isotope": "As-75", "isotropic": 325.4, "principal_values": [251.1, 252.9, 472.1]}, {"atom": "As36", "isotope": "As-75", "isotropic": 211.9, "principal_values": [157.0, 159.4, 319.3]}, {"atom": "As55", "isotope": "As-75", "isotropic": 86.8, "principal_values": [42.8, 44.3, 173.3]}], "localised_orbitals": [{"eV": 0.19, "spin": "up", "filling": 1.0, "share_on_the_near_atoms": 0.72, "largest_shares": {"As39": 0.17, "As36": 0.13, "As243": 0.12, "As55": 0.1}}, {"eV": 0.79, "spin": "down", "filling": 0.0, "share_on_the_near_atoms": 0.7, "largest_shares": {"As39": 0.15, "As36": 0.12, "As243": 0.11, "As55": 0.1}}], "included_correction_for_periodic_images_eV": 0.04, "near_atoms_angstrom": {"As243": [-0.02, -0.01, 0.03], "As55": [1.41, 1.44, 1.51], "As36": [-1.53, 1.45, -1.39], "As52": [-1.47, -1.42, 1.51], "As39": [1.43, -1.59, -1.42], "Ga28": [-2.82, -0.13, -2.81], "Ga32": [2.91, -0.12, -2.72], "Ga29": [-0.05, 2.88, -2.77], "Ga46": [2.82, 2.84, -0.01], "Ga44": [-2.87, -2.86, 0.02], "Ga48": [2.82, -2.9, 0.1], "Ga64": [2.83, -0.05, 2.9], "Ga63": [0.01, -2.83, 2.91], "Ga42": [-2.9, 2.84, 0.11], "Ga61": [-0.04, 2.88, 2.92], "Ga60": [-2.88, 0.02, 2.95], "Ga31": [-0.03, -2.88, -2.95]}}, "change of HSE06's formation energy in a cell of twice the area, eV": 0.03, "higher_forms_without_the_electronic_search": {"r²SCAN": [{"eV_higher": 1.1, "net_spin_moment_mu_B": 1, "new_bonds_angstrom": {"As36–As243": 2.47, "As52–As243": 2.46, "As55–As243": 2.46}}]}}, {"charge": "0", "formation_energy_eV": {"HSE06": 2.5, "HISS": 2.76, "r²SCAN": 2.41}, "in_HSE06": {"net_spin_moment_mu_B": 0, "atoms": [{"atom": "As243", "bonds_angstrom": {"As52": 2.54, "As55": 2.56, "As36": 2.58, "As39": 2.655}, "bond_angles_degrees": [106.0, 106.9, 107.3, 109.7, 112.6, 113.9], "iao_charge": 0.17}], "new_bonds_angstrom": {"As36–As243": 2.58, "As39–As243": 2.66, "As52–As243": 2.54, "As55–As243": 2.56}, "largest_move_of_a_host_atom_angstrom": {"within 5 Å": 0.22, "beyond": 0.07}, "localised_orbitals": [{"eV": 0.57, "spin": "both", "filling": 1.0, "share_on_the_near_atoms": 0.72, "largest_shares": {"As39": 0.18, "As36": 0.13, "As243": 0.11, "As55": 0.1}}], "included_correction_for_periodic_images_eV": 0.0, "near_atoms_angstrom": {"As243": [0.0, 0.0, 0.0], "As52": [-1.47, -1.41, 1.51], "As55": [1.41, 1.46, 1.55], "As36": [-1.58, 1.49, -1.4], "As39": [1.47, -1.67, -1.45], "Ga28": [-2.81, -0.11, -2.8], "Ga46": [2.81, 2.82, 0.02], "Ga32": [2.9, -0.18, -2.72], "Ga29": [-0.08, 2.87, -2.76], "Ga44": [-2.85, -2.85, 0.03], "Ga63": [0.0, -2.82, 2.9], "Ga64": [2.83, -0.03, 2.9], "Ga42": [-2.91, 2.85, 0.1], "Ga48": [2.84, -2.93, 0.07], "Ga60": [-2.88, 0.01, 2.94], "Ga61": [-0.03, 2.89, 2.93], "Ga31": [0.01, -2.91, -2.96]}}, "change of HSE06's formation energy in a cell of twice the area, eV": 0.08, "higher_forms_without_the_electronic_search": {"r²SCAN": [{"eV_higher": 0.36, "net_spin_moment_mu_B": 0, "new_bonds_angstrom": {"As36–As243": 2.46, "As39–As243": 2.47, "As55–As243": 2.45}}, {"eV_higher": 0.4, "net_spin_moment_mu_B": 0, "new_bonds_angstrom": {"As36–As243": 2.46, "As39–As243": 2.46, "As52–As243": 2.46}}, {"eV_higher": 0.45, "net_spin_moment_mu_B": 0, "new_bonds_angstrom": {"As39–As243": 2.46, "As52–As243": 2.45, "As55–As243": 2.46}}]}}], "to_add_to_HSE06's_formation_energies_eV": {"with Ga from GaAs that is in equilibrium with the element As": -0.93, "with As from GaAs that is in equilibrium with the element Ga": 0.93}, "agreement_of_the_functionals": {"formation_energies_of_one_sign": "3 of 3"}, "run_times": ["r²SCAN relaxation in our DFT code (242 atoms): 146 s on 16 vCPUs (AMD EPYC).", "search of the defect's forms with the learned potential PET-MAD, 2 runs (242 atoms): 100 to 226 s each on 16 vCPUs (Intel Xeon).", "r²SCAN single point with a search for lower states in our DFT code (242 atoms): 100 s on 32 vCPUs (AMD EPYC).", "r²SCAN rough single points on the proposed forms in our DFT code, 2 runs (242 atoms): 147 to 399 s each on 16 vCPUs (AMD EPYC, Intel Xeon).", "r²SCAN relaxation in our DFT code, 17 runs (242 atoms): 13 to 30 s each on one H100.", "relaxations with a learned potential, and not DFT, 6 runs (242 atoms): 3 to 10 s each on one shared H100.", "r²SCAN single point with a search for lower states in our DFT code, 3 runs (242 atoms): 14 to 17 s each on one H100.", "HSE06 relaxation in our DFT code, 2 runs (242 to 484 atoms): 32 to 51 s each on one H200.", "HSE06 single point with a search for lower states in our DFT code (242 atoms): 48 s on one H200.", "HSE06 relaxation in our DFT code, 6 runs (242 to 484 atoms): 18 to 101 s each on one H100.", "HSE06 single point with a search for lower states in our DFT code, 6 runs (242 atoms): 47 to 62 s each on one H100.", "HISS single point with a search for lower states in our DFT code, 3 runs (242 atoms): 63 to 64 s each on one H100.", "HISS single point with a search for lower states in our DFT code (242 atoms): 74 s on one H200.", "TASK single point with a search for lower states in our DFT code, 3 runs (242 atoms): 14 to 19 s each on one H100.", "TASK single point with a search for lower states in our DFT code (242 atoms): 99 s on 32 vCPUs (AMD EPYC).", "HSE06 single point with a search for lower states in our DFT code (242 atoms): 882 s on 32 vCPUs (AMD EPYC)."]}